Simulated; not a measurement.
{"formula": "CoO", "space_group": "Fm-3m", "property": "formation and cohesive energy", "units": {"formation energy": "eV per atom", "cohesive energy": "eV per atom"}, "notes": ["The measured volume is a single paper's, mostly at room temperature, and other papers' can differ from it by 1 or 2%.", "These energies are for 0 K, without zero-point motion, and without spin–orbit coupling unless their method names it.", "The starting structure is a measured one from the Crystallography Open Database, with 2 atoms in the primitive cell.", "The ground states with a U are in r²SCAN+U (U = 2.3 eV on Co) and PBE+U (U = 3.32 eV on Co).", "Each ground state has the lowest of a few collinear magnetic orders, which needn't be the real crystal's.", "A method without structure_from relaxed the crystal itself. Its time sums all of its runs on this crystal, with any search of magnetic orders. A method with structure_from starts from that ground state, whose runs its time leaves out, and so does one with relaxed_again_from, which then relaxes the crystal by its own method. Runs on elements and free atoms, which many crystals share, are mostly left out too. Machines differ, so like runs' times can differ severalfold. K-points are counted before symmetry."], "notes_on_several_methods": [{"methods": ["LDA", "BLYP", "PBE", "PBEsol", "revPBE", "RPBE", "BEEF-vdW", "optB86b-vdW", "optB88-vdW", "PBE+D3", "rev-vdW-DF2", "revPBE+D3", "rVV10", "vdW-DF-cx", "vdW-DF3-opt2", "MS2"], "note": "The ground state's runs didn't search the filling of the open d or f shell, so a state of lower energy, perhaps with a gap, may have been missed."}], "caution": "Some of these results are doubtful; see the notes after them.", "calculated": {"learned potentials": [{"method": "PET-OMATPES (a learned potential that was trained on r²SCAN), at its own relaxed structure and not DFT's", "program": "UPET 0.3.1; MACE 0.3.16; ASE 3.30", "values": {"formation energy": -1.024}, "vCPU_hours": 0.16, "longest_run": "The learned potentials MACE-MPA-0, PET-MAD, PET-OMat and PET-OMATPES, relaxation in each (8 atoms): 48 s on 4 vCPUs (AMD EPYC)"}], "the local density approximation": [{"method": "LDA", "program": "our DFT code", "notes": ["Its PAW files were made for PBE, and in tests two programs' LDA formation energies typically differed by 0.01 eV per atom, and by 0.02 in oxides."], "values": {"formation energy": -0.802}, "magnetic_order": "antiferromagnetic", "vCPU_hours": 2.4, "longest_run": "Our DFT code, LDA relaxation (4 atoms, 6,250 k-points, spin-polarised, 6 steps): 2.6 min on 16 vCPUs (Intel Xeon)"}], "GGAs": [{"method": "BLYP", "program": "our DFT code", "values": {"formation energy": -0.705}, "magnetic_order": "antiferromagnetic", "vCPU_hours": 1.6, "longest_run": "Our DFT code, BLYP relaxation (2 atoms, 17×17×17 k-mesh, spin-polarised, 8 steps): 3.2 min on 4 vCPUs (Intel Xeon)"}, {"method": "PBE", "program": "VASP 6.6.1", "values": {"formation energy": -0.609}, "magnetic_order": "antiferromagnetic"}, {"method": "PBE", "program": "our DFT code", "values": {"formation energy": -0.603}, "magnetic_order": "antiferromagnetic", "vCPU_hours": 0.64, "longest_run": "Our DFT code, PBE relaxation (4 atoms, 864 k-points, spin-polarised, 12 steps): 67 s on 4 vCPUs (Intel Xeon)"}, {"method": "PBEsol", "program": "our DFT code", "values": {"formation energy": -0.644}, "magnetic_order": "antiferromagnetic", "vCPU_hours": 0.59, "longest_run": "Our DFT code, PBEsol single point with band energies (4 atoms, 6,250 k-points, bands at 610 k-points, spin-polarised): 1.9 min on 4 vCPUs (Intel Xeon)"}, {"method": "PBEsol", "program": "VASP 6.6.1", "values": {"formation energy": -0.652}, "magnetic_order": "antiferromagnetic"}, {"method": "revPBE", "program": "our DFT code", "values": {"formation energy": -0.497}, "magnetic_order": "antiferromagnetic", "vCPU_hours": 2.0, "longest_run": "Our DFT code, revPBE relaxation (4 atoms, 5,324 k-points, spin-polarised, 7 steps): 3.4 min on 16 vCPUs (Intel Xeon)"}, {"method": "RPBE", "program": "our DFT code", "values": {"formation energy": -0.476}, "magnetic_order": "antiferromagnetic", "vCPU_hours": 3.3, "longest_run": "Our DFT code, RPBE relaxation (4 atoms, 5,324 k-points, spin-polarised, 6 steps): 4.7 min on 16 vCPUs (Intel Xeon)"}], "GGAs with dispersion forces": [{"method": "BEEF-vdW", "program": "VASP 6.6.1", "values": {"formation energy": -0.642}, "magnetic_order": "antiferromagnetic"}, {"method": "optB86b-vdW", "program": "VASP 6.6.1", "values": {"formation energy": -0.758}, "magnetic_order": "antiferromagnetic"}, {"method": "optB88-vdW", "program": "VASP 6.6.1", "values": {"formation energy": -0.832}, "magnetic_order": "antiferromagnetic"}, {"method": "PBE+D3", "program": "our DFT code", "caution": "Some of these results are doubtful; see the notes after them.", "values": {"formation energy": -0.636}, "magnetic_order": "antiferromagnetic", "vCPU_hours": 1.7, "longest_run": "Our DFT code, PBE+D3 relaxation (4 atoms, 864 k-points, spin-polarised, 17 steps): 3.2 min on 4 vCPUs (Intel Xeon)"}, {"method": "rev-vdW-DF2", "program": "VASP 6.6.1", "values": {"formation energy": -0.743}, "magnetic_order": "antiferromagnetic"}, {"method": "rVV10", "program": "VASP 6.6.1", "values": {"formation energy": -0.783}, "magnetic_order": "antiferromagnetic"}, {"method": "vdW-DF-cx", "program": "VASP 6.6.1", "values": {"formation energy": -0.707}, "magnetic_order": "antiferromagnetic"}, {"method": "vdW-DF2", "program": "VASP 6.6.1", "values": {"formation energy": -0.92}, "magnetic_order": "antiferromagnetic"}, {"method": "vdW-DF3-opt2", "program": "VASP 6.6.1", "values": {"formation energy": -0.769}, "magnetic_order": "antiferromagnetic"}, {"method": "BEEF-vdW, with its ensemble's spread", "program": "VASP 6.6.1", "relaxed_again_from": "r²SCAN+U", "magnetic_order_of_its_ground_state": "antiferromagnetic", "uncertainty_of_the_calculation": {"formation energy": 0.26}, "values": {"formation energy": -0.642}}], "meta-GGAs": [{"method": "MS2", "program": "VASP 6.6.1", "notes": ["In our tests on magnetic metals, MS2's runs in VASP on one structure settled in states up to 0.17 eV per atom apart."], "values": {"formation energy": -0.829}, "magnetic_order": "antiferromagnetic", "notes_on_the_results": {"notes": ["Its relaxed structure has space group I4/mmm.", "Its formation energy is from ferromagnetic fcc Co (space group Fm-3m, not its usual form) and O₂ molecules."]}}, {"method": "revTPSS", "program": "VASP 6.6.1", "notes": ["In our tests this functional took one or more elements, which it isn't run on, to energies that seem too low by over 0.1 eV per atom. A compound could do the same."], "values": {"formation energy": -0.714}, "magnetic_order": "antiferromagnetic"}, {"method": "r²SCAN", "program": "our DFT code", "notes": ["Its formation energy is from ferromagnetic fcc Co (space group Fm-3m, lower in r²SCAN than its usual form) and O₂ molecules."], "values": {"formation energy": -1.073, "cohesive energy": 4.86}, "magnetic_order": "antiferromagnetic", "vCPU_hours": 1.3, "longest_run": "Our DFT code, r²SCAN relaxation (2 atoms, 17×17×17 k-mesh, spin-polarised, 10 steps): 3.4 min on 4 vCPUs (Intel Xeon)"}, {"method": "r²SCAN", "program": "VASP 6.6.1", "notes": ["Its formation energy is from ferromagnetic fcc Co (space group Fm-3m, lower in r²SCAN than its usual form) and O₂ molecules."], "values": {"formation energy": -1.088, "cohesive energy": 4.84}, "magnetic_order": "antiferromagnetic"}, {"method": "r²SCAN", "program": "ABINIT 10.8.3", "notes": ["Its formation energy is from ferromagnetic fcc Co (space group Fm-3m, lower in r²SCAN than its usual form) and O₂ molecules.", "With this program's PAW files, the formation energies of some oxides, nitrides and fluorides lay 0.04 to 0.07 eV per atom from another program's in tests."], "values": {"formation energy": -1.079}, "magnetic_order": "antiferromagnetic"}, {"method": "r²SCAN+D3", "program": "our DFT code", "caution": "Some of these results are doubtful; see the notes after them.", "values": {"formation energy": -1.096}, "magnetic_order": "antiferromagnetic", "vCPU_hours": 0.82, "longest_run": "Our DFT code, r²SCAN+D3 relaxation (2 atoms, 17×17×17 k-mesh, spin-polarised, 17 steps): 1.8 min on 4 vCPUs (Intel Xeon)"}, {"method": "r²SCAN+D4", "program": "our DFT code", "values": {"formation energy": -1.106}, "magnetic_order": "antiferromagnetic", "vCPU_hours": 0.78, "longest_run": "Our DFT code, r²SCAN+D4 relaxation (2 atoms, 17×17×17 k-mesh, spin-polarised, 10 steps): 77 s on 4 vCPUs (Intel Xeon)"}, {"method": "r²SCAN+rVV10", "program": "our DFT code", "values": {"formation energy": -1.114, "cohesive energy": 5.03}, "magnetic_order": "antiferromagnetic", "vCPU_hours": 6.3, "longest_run": "Our DFT code, r²SCAN+rVV10 relaxation (4 atoms, 5,324 k-points, spin-polarised, 17 steps): 10 min on 16 vCPUs (Intel Xeon)", "notes_on_the_results": {"notes": ["Its formation energy is from ferromagnetic fcc Co (space group Fm-3m, lower in r²SCAN+rVV10 than its usual form) and O₂ molecules."]}}], "functionals with a Hubbard U": [{"method": "PBE+U", "program": "our DFT code", "is_fitted_to_such_measurements": true, "notes": ["The reference energies of O₂, F₂, Cl₂ and each metal with a U, and most values of U, were fitted to measured formation enthalpies, which may have included this crystal's."], "values": {"formation energy": -1.177}, "magnetic_order": "antiferromagnetic", "vCPU_hours": 0.78, "longest_run": "Our DFT code, PBE+U relaxation (4 atoms, 256 k-points, spin-polarised, 13 steps): 3.3 min on 4 vCPUs (Intel Xeon)"}, {"method": "r²SCAN+U", "program": "our DFT code", "is_fitted_to_such_measurements": true, "notes": ["The reference energies of O₂, F₂, Cl₂ and each metal with a U, and most values of U, were fitted to measured formation enthalpies, which may have included this crystal's."], "values": {"formation energy": -1.23}, "magnetic_order": "antiferromagnetic", "vCPU_hours": 0.44, "longest_run": "Our DFT code, r²SCAN+U relaxation (4 atoms, 256 k-points, spin-polarised, 10 steps): 69 s on 4 vCPUs (Intel Xeon)"}], "hybrid functionals": [{"method": "B3LYP", "program": "our DFT code", "values": {"formation energy": -1.428}, "magnetic_order": "antiferromagnetic", "vCPU_hours": 4.0, "longest_run": "Our DFT code, B3LYP relaxation (2 atoms, 8×8×8 k-mesh, spin-polarised, 8 steps): 3.7 min on 16 vCPUs (Intel Xeon)"}, {"method": "HSE06", "program": "our DFT code", "values": {"formation energy": -1.457}, "magnetic_order": "antiferromagnetic", "vCPU_hours": 4.9, "longest_run": "Our DFT code, HSE06 relaxation (2 atoms, 8×8×8 k-mesh, spin-polarised, 6 steps): 8.0 min on 16 vCPUs (Intel Xeon)"}, {"method": "HSEsol", "program": "our DFT code", "values": {"formation energy": -1.446}, "magnetic_order": "antiferromagnetic", "vCPU_hours": 3.3, "longest_run": "Our DFT code, r²SCAN relaxation (2 atoms, 17×17×17 k-mesh, spin-polarised, 10 steps): 3.4 min on 4 vCPUs (Intel Xeon)"}, {"method": "PBE0", "program": "our DFT code", "values": {"formation energy": -1.473}, "magnetic_order": "antiferromagnetic", "vCPU_hours": 6.8, "longest_run": "Our DFT code, PBE0 relaxation (2 atoms, 8×8×8 k-mesh, spin-polarised, 6 steps): 11 min on 16 vCPUs (Intel Xeon)"}, {"method": "r²SCAN0", "program": "our DFT code", "values": {"formation energy": -1.812}, "magnetic_order": "antiferromagnetic", "vCPU_hours": 4.7, "longest_run": "Our DFT code, r²SCAN0 relaxation (2 atoms, 8×8×8 k-mesh, spin-polarised, 6 steps): 6.0 min on 16 vCPUs (Intel Xeon)", "notes_on_the_results": {"notes": ["Its formation energy is from hcp Co (space group P6_3/mmc, antiferromagnetic in the lowest state that our search found in r²SCAN0, unlike the real metal) and O₂ molecules."]}}, {"method": "r²SCANh", "program": "our DFT code", "values": {"formation energy": -1.38}, "magnetic_order": "antiferromagnetic", "vCPU_hours": 3.3, "longest_run": "Our DFT code, r²SCAN relaxation (2 atoms, 17×17×17 k-mesh, spin-polarised, 10 steps): 3.4 min on 4 vCPUs (Intel Xeon)"}]}, "without_a_value": [{"methods": ["AM05 in VASP"], "why": "It ran, and gave no value of this that we count. Its report says: Elemental O couldn't be calculated in AM05, so there is no formation energy."}, {"methods": ["LAK in VASP"], "why": "It gave no result. The electrons settled in another state when the bands were calculated."}, {"methods": ["SCAN in VASP"], "why": "Our set-up doesn't run it."}, {"methods": ["r²SCAN-L in VASP"], "why": "Our set-up doesn't run it."}, {"methods": ["OFR2 in VASP"], "why": "Our set-up doesn't run it."}, {"methods": ["AFQMC on cohesion"], "why": "Our set-up doesn't run it: As it's set up here, AFQMC walks closed shells at one k-point, so it takes only an insulator without moments, and this crystal isn't one."}, {"methods": ["diffusion Monte Carlo on cohesion"], "why": "Our set-up doesn't run it: As it's set up here, diffusion Monte Carlo takes only an insulator without moments, and this crystal isn't one."}, {"methods": ["the RPA on formation and cohesion"], "why": "It gave no result. Started afresh, as the RPA's runs are, r²SCAN didn't reach the state that it was relaxed in. It changed the gap from 2.7 to 0.0 eV."}], "notes_on_the_results": {"notes_on_several_methods": [{"methods": ["LDA", "BLYP", "PBE", "PBEsol", "revPBE", "optB86b-vdW", "optB88-vdW", "PBE+D3", "rev-vdW-DF2", "revPBE+D3", "rVV10", "vdW-DF-cx", "vdW-DF3-opt2"], "note": "Its relaxed structure has space group R-3m."}, {"methods": ["PBE+D3", "revPBE+D3", "r²SCAN+D3", "HSE06+D3"], "note": "D3's coefficients change steeply with this crystal's size, which may have given it a false cell, energy, modulus or magnetic order."}]}}